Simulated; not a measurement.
{"reaction": "InH2(OSiMe3) → InH2 + OSiMe3", "what": "Loss of OSiMe3 from dihydrido(trimethylsiloxo)indium as a radical, in the gas", "ligands": {"OSiMe3": "trimethylsiloxo"}, "about": "Each species is calculated as one uncharged molecule in vacuum, in its lowest form found, whatever its form in a real solid, liquid or vapour. Molecules are chosen to fill series, and some have never been made.", "series": ["Loss of OSiMe3 from MH2(OSiMe3) as a radical, in the gas", "Loss of X from InH2X as a radical, in the gas", "Loss of OSiMe3 from In(OSiMe3)Z2 as a radical, in the gas"], "method": {"program": "The DFT code, in Gaussian basis sets, with all electrons and scalar relativity (X2C).", "structures": "Shapes, conformers and spins were searched with the learned potential OrbMol-v2. The lowest few of each spin were then relaxed in PBE0-D3(BJ), which also gave the harmonic vibrations. That used x2c-TZVPPall on C and H, and the energies' basis on other atoms.", "energies": "Single points on those structures, each with a search for lower electronic states, in x2c-TZVPPall (quadruple zeta from K on) with added diffuse functions, and with no counterpoise correction. Open shells are unrestricted, and so is a singlet where that lowers it. Each species has the spin that is lowest in ωB97M-V, which is the main method. ωB97M(2) is a double hybrid.", "CCSD(T)": "On restricted Hartree–Fock orbitals, in x2c-TZVPPall, plus MP2's change on going to x2c-QZVPPall with added diffuse functions. Hf to Hg instead have cc-pwCVTZ-PP and cc-pwCVQZ-PP, with core potentials. The valence is correlated, with any shells just under it, and the rest is frozen. It isn't extrapolated to a complete basis.", "thermal_terms": "An ideal gas at 1 bar, of rigid rotors with PBE0-D3(BJ)'s unscaled harmonic vibrations. The entropy of modes under about 100 cm⁻¹ is damped by Grimme's formula. Only one conformer counts, so entropies and free energies of floppy molecules are rough. All the methods share these terms, and the spin–orbit shift.", "charges_and_bond_orders": "Intrinsic charges and spin populations come from the DFT code's own form of intrinsic atomic orbitals, and bond orders are Wiberg–Mayer indices in similar orbitals.", "spin_orbit_coupling": "Its shift is that of self-consistent two-component PBE0, in a triple-zeta basis with spin–orbit core potentials on heavy atoms. A light degenerate radical has its first-order lowering instead, and a free F, Cl or Br atom has its hydride's shift plus that lowering (an atom's from the DFT code's built-in PBE atom)."}, "check_against_measurements": "This reaction counts as unchecked, as the check had too few cases like it. On 36 measured main-group bond enthalpies (nearly all to H, halogens or alkyls, and none of them to Ga or In), ωB97M-V is off by a mean of 10 kJ/mol (3.1%), and passes the marks that were set beforehand.", "check_of_the_search": "Of 139 random reactions that were searched again, with 2.5 times the effort and other random starts, 0 of 263 species and 2 of 32 saddles came out over 4 kJ/mol lower. The largest fall in a barrier was 41 kJ/mol (13%). The reaction enthalpies moved by a mean of 0.1 kJ/mol (0.04%). That leaves out 1 whose repeat hadn't ended.", "products_less_reactants": {"enthalpy_at_298_K_kJ_per_mol": {"ωB97M-V": 402.2, "PBE0-D3(BJ)": 384.5, "r²SCAN-D4": 381.1, "ωB97M(2)": 410.9, "CCSD(T)": 412.9}, "agreement": "The 5 values agree on its sign. They span 32 kJ/mol, or 8% of ωB97M-V's.", "its_parts_kJ_per_mol": {"ωB97M-V electronic energy": 414.1, "spin–orbit shift": -1.1, "PBE0-D3(BJ) zero-point energy": -13.5, "heating to 298 K": 2.7}, "PBE0-D3(BJ)_entropy_at_298_K_J_per_mol_K": 161, "ωB97M-V_Gibbs_energy_at_1_bar_kJ_per_mol": {"298 K": 354, "500 K": 320, "700 K": 286}, "D3(BJ)_dispersion's_part_of_PBE0's_value_kJ_per_mol": 8.8}, "the_broken_bond_in_PBE0-D3(BJ)": {"ligand": "OSiMe3", "distances_Å": {"In–O": 1.986}, "bond_order": 0.77, "relaxed_force_constant_N_per_m": 286, "ligand's_intrinsic_charge_e": -0.51, "ligand's_Bader_charge_e": -0.68, "electronic_energy_to_part_the_unrelaxed_fragments_kJ_per_mol": 408, "their_relaxation_afterwards_kJ_per_mol": {"the rest": -7, "the ligand": -6}}, "ceilings_on_the_rate": {"method": "A rough ceiling, as no path was searched: the equilibrium constant, times the rate at which the two products would rejoin if every collision of hard spheres 5 Å across did so, and at most kT/h. A barrier to rejoining, a change of spin or the need to line up makes the real rate lower, perhaps by powers of ten. It's the forward rate alone, in the high-pressure limit, so a small molecule at a reactor's pressure can be far slower, and a surface far faster. The rates aren't checked against measurements, and an error of 10 kJ/mol changes one 8-fold at 300 °C. The methods share their entropies, whose error can be tenfold too, and isn't in the spread.", "200 °C": {"log10_of_the_rate_per_s": {"ωB97M-V": -26.1, "PBE0-D3(BJ)": -24.1, "r²SCAN-D4": -23.8, "ωB97M(2)": -27.0, "CCSD(T)": -27.3}, "spread_across_methods_in_powers_of_ten": 3.5, "in_ωB97M-V": {"set_by": "the products' parting", "ΔH_kJ_per_mol": 401, "log10_of_the_prefactor_of_exp(−ΔH/RT)_per_s": 18.2}}, "300 °C": {"log10_of_the_rate_per_s": {"ωB97M-V": -18.3, "PBE0-D3(BJ)": -16.7, "r²SCAN-D4": -16.4, "ωB97M(2)": -19.1, "CCSD(T)": -19.3}, "spread_across_methods_in_powers_of_ten": 2.9, "in_ωB97M-V": {"set_by": "the products' parting", "ΔH_kJ_per_mol": 400, "log10_of_the_prefactor_of_exp(−ΔH/RT)_per_s": 18.1}}, "400 °C": {"log10_of_the_rate_per_s": {"ωB97M-V": -12.9, "PBE0-D3(BJ)": -11.5, "r²SCAN-D4": -11.2, "ωB97M(2)": -13.5, "CCSD(T)": -13.7}, "spread_across_methods_in_powers_of_ten": 2.5, "in_ωB97M-V": {"set_by": "the products' parting", "ΔH_kJ_per_mol": 399, "log10_of_the_prefactor_of_exp(−ΔH/RT)_per_s": 18.1}}}, "species": [{"species": "InH2(OSiMe3)", "name": "dihydrido(trimethylsiloxo)indium", "formula": "C3H11InOSi", "spin": "singlet", "starts_relaxed": {"by the learned potential": 32, "by DFT, until clearly higher": 3}, "in_PBE0-D3(BJ)": {"bonds_to_the_centre": [{"ligand": "H", "count": 2, "distances_Å": {"In–H": 1.706}, "bond_order": 0.93, "relaxed_force_constant_N_per_m": 202, "ligand's_intrinsic_charge_e": -0.17}, {"ligand": "OSiMe3", "count": 1, "distances_Å": {"In–O": 1.986}, "bond_order": 0.77, "relaxed_force_constant_N_per_m": 286, "ligand's_intrinsic_charge_e": -0.51}], "angles_degrees": {"H–In–H": [135], "H–In–O": [111, 114]}, "centre's_charge_e": {"intrinsic": 0.86, "Bader": 1.34}, "dipole_moment_D": 1.65, "highest_filled_level_eV": -7.56, "orbital_gap_eV": 5.92, "zero_point_energy_kJ_per_mol": 332.3, "entropy_at_298_K_J_per_mol_K": 441, "strongest_harmonic_infrared_bands_[cm⁻¹,km/mol]": [[560, 202], [852, 212], [975, 544], [1269, 130], [1871, 162]], "atoms_Å": "In 0.000 0.000 0.000; H -1.102 -0.811 -1.020; H -0.131 1.256 1.158; C 3.252 -0.644 2.282; Si 3.297 -0.342 0.432; C 4.590 -1.438 -0.353; C 3.725 1.459 0.127; O 1.845 -0.697 -0.233; H 2.994 -1.682 2.502; H 4.221 -0.436 2.743; H 2.512 -0.002 2.769; H 4.359 -2.492 -0.184; H 4.633 -1.275 -1.432; H 5.582 -1.239 0.059; H 3.752 1.677 -0.944; H 2.990 2.123 0.589; H 4.704 1.712 0.543"}}, {"species": "InH2", "name": "indium dihydride", "formula": "H2In", "spin": "doublet", "⟨S²⟩_in_ωB97M-V": 0.753, "starts_relaxed": {"by the learned potential": 8, "by DFT, until clearly higher": 3}, "in_PBE0-D3(BJ)": {"bonds_to_the_centre": [{"ligand": "H", "count": 2, "distances_Å": {"In–H": 1.758}, "bond_order": 0.94, "relaxed_force_constant_N_per_m": 160, "ligand's_intrinsic_charge_e": -0.17}], "angles_degrees": {"H–In–H": [121]}, "centre's_charge_e": {"intrinsic": 0.35, "Bader": 0.72}, "centre's_intrinsic_spin_population": 0.8, "dipole_moment_D": 0.42, "highest_filled_level_eV": -5.42, "orbital_gap_eV": 2.86, "zero_point_energy_kJ_per_mol": 23.4, "entropy_at_298_K_J_per_mol_K": 234, "strongest_harmonic_infrared_bands_[cm⁻¹,km/mol]": [[605, 144], [1625, 130], [1686, 473]], "atoms_Å": "In 0.000 0.000 0.000; H 0.752 0.451 -1.524; H 0.871 -0.969 1.181"}}, {"species": "OSiMe3", "name": "trimethylsiloxyl radical", "formula": "C3H9OSi", "smiles": "C[Si](C)(C)[O]", "spin": "doublet", "⟨S²⟩_in_ωB97M-V": 0.754}], "run_times": ["search over shapes, conformers and spins, with the learned potential OrbMol-v2, 3 runs (3 to 17 atoms): 9 to 122 s each on 4 vCPUs (AMD EPYC).", "PBE0-D3(BJ) relaxations and vibrations, in the DFT code (17 atoms): 191 s on 8 vCPUs (AMD EPYC).", "single points in four functionals, with PBE0's charges and bond orders, in the DFT code (17 atoms): 110 s on 8 vCPUs (AMD EPYC).", "PBE0-D3(BJ) relaxations and vibrations, in the DFT code, 2 runs (3 to 14 atoms): 54 to 65 s each on 4 vCPUs (AMD EPYC).", "single points in four functionals, with PBE0's charges and bond orders, in the DFT code, 2 runs (3 to 14 atoms): 19 to 90 s each on 4 vCPUs (AMD EPYC).", "PBE0 single points without and with spin–orbit coupling, in the DFT code, 3 runs (3 to 17 atoms): 9 to 49 s each on 4 vCPUs (AMD EPYC).", "CCSD(T) in a triple-zeta basis, and MP2 in a quadruple-zeta one, in the DFT code, 2 runs (14 to 17 atoms): 172 to 194 s each on 16 vCPUs (AMD EPYC).", "CCSD(T) in a triple-zeta basis, and MP2 in a quadruple-zeta one, in the DFT code (3 atoms): 17 s on 4 vCPUs (AMD EPYC).", "PBE0-D3(BJ) single points of the two unrelaxed fragments, in the DFT code (14 atoms): 17 s on 4 vCPUs (AMD EPYC)."]}